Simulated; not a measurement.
{"formula": "TiMoP2", "space_group": "P-3m1", "property": "Bader charges", "method": {"name": "r²SCAN, with Bader's analysis of the density", "program": "our DFT code", "known_error": "In our tests on over 100 crystals, our DFT code's and VASP's mean charges of an element differed by 0.01 e in the median, and by about 0.3 e at most, in perchlorates, where our DFT code's match a calculation with all the electrons."}, "notes": ["A Bader charge is not an oxidation state: in a salt it's usually smaller, and in an alloy it also counts how the atoms share the space.", "Our own script averages the atoms' charges, and gives any maximum of the density on a bond between two like atoms of a non-metal or metalloid to those atoms.", "Electrons between the atoms, as in an electride, count as an atom's unless the density has a maximum there."], "caution": "The crystal's structure or ground state is in some doubt; see the notes after the results.", "structure": {"cell": {"a": 3.247, "c": 6.474}, "sites": [["Ti", "1a", 0, 0, 0], ["Mo", "1b", 0, 0, 0.5], ["P", "2d", "1/3", "2/3", 0.2511]], "relaxed_in": "r²SCAN", "starting_structure": "a calculated one from the Alexandria database"}, "values": {"mean_charges_e": {"Ti": 1.42, "Mo": 0.93, "P": -1.17}, "mean_basin_volumes_Å3": {"Ti": 9.6, "Mo": 13.5, "P": 18.0}}, "ground_state": {"method": "r²SCAN", "program": "our DFT code", "energy_above_hull_meV_per_atom": 92, "magnetic_order": "none"}, "notes_on_the_results": {"notes": ["The remaining notes are on the crystal's structure and ground state.", "Another structure of this formula, one built by analogy with a form of TiWP₂, in space group Imm2, lies 60 meV per atom below the crystal."]}, "run_times": {"this_property": ["Our DFT code, r²SCAN single point with Bader charges (4 atoms, 4,400 k-points): 35 s on 4 vCPUs (Intel Xeon)."]}}